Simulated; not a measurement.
{"formula": "YAuZn11", "space_group": "C2/m", "property": "plasma frequency and Fermi velocity", "method": {"name": "r²SCAN", "program": "The DFT code and BoltzTraP2 26.3.1", "known_error": "In our tests on 28 metals, its plasma frequencies missed the measured ones by 13% in the median and were mostly too high, most of all in the magnets Fe and FeSn, at 1.7 and 2.6 times the measured."}, "notes": ["BoltzTraP2 interpolated the bands from 12612 irreducible k-points. The sums over the Fermi surface are at 300 K, without spin–orbit coupling. The plasma frequency is Drude's, unscreened. All electrons are taken to have one mean free path λ, which isn't calculated. Correlations that make electrons heavier are left out."], "structure": {"cell": {"a": 5.16, "b": 12.525, "c": 6.742, "beta": 112.31}, "sites": [["Y", "2a", 0, 0, 0], ["Au", "2c", 0, 0, 0.5], ["Zn", "2d", 0, 0.5, 0.5], ["Zn", "4e", 0.25, 0.25, 0], ["Zn", "8j", 0.0999, 0.3899, 0.214], ["Zn", "8j", 0.1833, 0.1789, 0.3528]], "relaxed_in": "r²SCAN", "starting_structure": "a calculated one from the Alexandria database"}, "values": {"plasma_frequency_eV": 5.67, "rms_fermi_velocity_1e5_m_per_s": 8.89, "resistivity_times_mean_free_path_1e-16_ohm_m2": 14.3, "lowest_plasma_frequency_eV": 5.01, "highest_plasma_frequency_eV": 6.57, "resistivity_times_mean_free_path_along_best_axis_1e-16_ohm_m2": 11.4, "resistivity_times_mean_free_path_along_worst_axis_1e-16_ohm_m2": 17.0}, "ground_state": {"method": "r²SCAN", "program": "dft", "energy_above_hull_meV_per_atom": 21, "magnetic_order": "none"}, "notes_on_the_results": {"notes": ["The plasma frequency is 6.57 eV at 5° from a, 5.31 at 5° from the normal to the ab plane and 5.01 along b, with a root mean square of 5.67. On their own k-mesh, these sums have 0.24 states per eV and atom at the Fermi level.", "The resistivity times λ is 11.4 × 10⁻¹⁶ Ω m² at 4° from a, 15.8 at 4° from the normal to the ab plane and 17.0 along b, with a harmonic mean of 14.3."]}, "run_times": {"this_property": ["r²SCAN single point with band energies, 21 runs (13 atoms, 240 k-points): from 18 s (bands at 125 k-points) to 60 s (bands at 1,801 k-points) on 16 vCPUs (AMD EPYC), summing to 15 min.", "BoltzTraP2, band interpolation and Boltzmann transport, 4 runs (13 atoms, 7 bands): from 9 s (125 irreducible k-points) to 35 s (2,215 irreducible k-points) on 4 vCPUs (AMD EPYC), summing to 64 s.", "BoltzTraP2, band interpolation and Boltzmann transport, 2 runs (13 atoms, 7 bands): 98 s (6,280 irreducible k-points) and 7.5 min (12,612 irreducible k-points) on 32 vCPUs (AMD EPYC).", "Together these used 8.9 vCPU-hours."]}}